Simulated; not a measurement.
{"material": "amorphous Al₀.₉Si₀.₁O₁.₅₅ on Ge", "family": "amorphous insulators on silicon, germanium and other cubic channels", "design": {"channel": "Ge", "host": "Al", "guest": "Si", "share": 0.1, "nitrogen": 0}, "what": "band alignment of amorphous Al₀.₉Si₀.₁O₁.₅₅ and Ge(001), as the mean of 10 stacks", "method": "A stack is periodic, with two abrupt interfaces on Ge(001), and has no native oxide, interlayer or hydrogen. No fixed charge is added. The insulator has just enough extra anions to take the electrons of the faces' cut bonds. The insulator was melted and quenched between the faces by the learned potential PET-MAD, with every mass set to 25 u, under restraints that keep the channel whole, its back bonds free of anions, the anions apart and the film unpolarised. Then r²SCAN relaxed it for up to about eight steps at one k-point, with the channel's inner planes held, and lined up the two sides by the potentials at their atoms. The insulator's edges are medians over 6 cells of the glass alone, which PET-MAD quenched and r²SCAN relaxed. They are from PBE0 with 1/ε∞ of exact exchange, in one snapshot of PET-MAD's zero-point and 300 K vibrations. The channel's edges are HSE06's at r²SCAN's lattice, with the valence edge raised as spin–orbit coupling raises r²SCAN's. The code is our DFT code, but for the channel's lattice and spin–orbit shift and the glass's ε∞, which are VASP's. VASP is version 6.6.1, in our patched build r9 for the channel, and our patched build r10 for the permittivity. Stacks and cells of the glass are tested by their structures, with limits of our own, and those that fail are left out of the means. A stack fails if no chain of bonds leads through its insulator, if it holds a molecule of N₂, or if it partly crystallised. A cell of the glass fails for either of the last two reasons, and also counts as partly crystallised if neighbouring cations' bond-order vectors q₆ overlap by over 0.5 on average. One with a bond between two anions is also run in r²SCAN on 2×2×2 k-points, and fails unless it has a gap of at least 0.5 eV there. Any that fail several tests are counted under only one. The method's own check against measurements was made without these tests. PET-MAD gives forces in two ways, as the gradient of its energy and by a quicker direct prediction, which needn't agree with it. The glass alone was quenched with the gradient. The stacks, and the glasses in the method's own check against measurements, were quenched with the direct forces. On average, the middles of the stacks' films are 96% as dense as the glass. In 1 of the 10 stacks that count, the potential bends inside the channel as if that had lost electrons to the film. The optical permittivity is from r²SCAN in VASP.", "check_against_measurements": {"summary": "This method failed its check, against internal photoemission from one group on 12 channels and photoemission from seven groups on silicon. Between channels, a change in the insulator's conduction edge over the channel's valence edge was 0.68 eV off (root mean square), where 0.5 was allowed and predicting no change gives 0.70. A change of insulator was 0.69 eV off for electrons, against 0.64, and 0.87 for holes, against 0.92. Without silica, both were about twice as far off as predicting no change. Against internal photoemission, the conduction edges of insulators other than silica lay 0.5 eV too low on silicon, on average, and 0.5 eV too high on germanium. Barriers for holes were 0.7 eV too high on average, and Al₂O₃'s and HfO₂'s on silicon 0.9 to 2.3 eV too high. Nine of the alloy channels weren't compared, SiGe among them. The channel's gap, which the barrier for electrons subtracts, is unchecked, as are the density, the permittivity and the bonds.", "properties": {}}, "caveats": ["The potential feels no long-range field, and it sets where the ions near the interface end up, and so the interface's dipole. Melting eight pairs again in r²SCAN moved their mean barriers by up to 0.7 eV, and the standard errors leave that out.", "A stack has a gap if r²SCAN gives it over 0.3 eV at its one k-point. The others are averaged in, and the mean is unsound if they are the majority.", "By our own rule, a cell is partly crystallised if its cations' strongest Bragg peak is over half a perfect crystal's. Glassy ones have 0.15 to 0.4 of it, and some lie between.", "The hybrid's gaps of these glasses can miss those of real films by about 2 eV either way. Silica's is 9.9 eV against a measured 8.9 (Afanas'ev and Stesmans, 2000)."], "against_photoemission": "This very pair wasn't compared. In the check's Al₂O₃ on Ge, the insulator's conduction edge over the channel's valence edge is 0.58 eV above one group's measured value, and the barrier for holes is 0.48 eV above what follows from that group's gap of the insulator. This design may miss by another amount.", "percent_of_stacks_with_a_gap": 90.0, "channel_gap_ev": 0.618, "values": {"electron_barrier_ev": 2.886, "hole_barrier_ev": 3.931, "insulator_gap_ev": 7.435, "density_g_cm3": 2.859, "optical_permittivity": 2.587}, "standard_errors_of_sampling": {"electron_barrier_ev": 0.186, "hole_barrier_ev": 0.215, "insulator_gap_ev": 0.129, "density_g_cm3": 0.05, "optical_permittivity": 0.032}, "standard_deviation_between_stacks_ev": 0.584, "with_the_glass_edges_from": {"r2scan": {"electron_barrier_ev": 2.009, "hole_barrier_ev": 1.898}, "hse06": {"electron_barrier_ev": 2.237, "hole_barrier_ev": 2.753}, "dielectric_dependent_pbe0_at_rest": {"electron_barrier_ev": 3.018, "hole_barrier_ev": 4.078}}, "tests_of_the_structures": {"stacks": {"calculated": 10, "passed": 10}, "cells_of_the_glass": {"calculated": 6, "passed": 6}}, "definitions": "The barrier for holes is the channel's valence edge less the insulator's, and that for electrons is the insulator's conduction edge less the channel's. By our own rule, the glass's valence edge passes over one filled level for every 20 anions, which in oxides usually puts it 0.2 to 0.7 eV under the highest, and with nitrogen can put it further. Its conduction edge passes over up to as many empty levels that are spread over fewer than ten atoms.", "run_times": ["r²SCAN and HSE06 on the channel's crystal in our DFT code (8 atoms): 44 s on 16 vCPUs (Intel Xeon).", "melt and quench of the insulator on the channel with PET-MAD, 10 runs (257 atoms): 643 to 1,427 s each on 16 vCPUs (AMD EPYC, Intel Xeon).", "r²SCAN relaxation of the stack in our DFT code, 10 runs (257 atoms): 237 to 560 s each on 16 vCPUs (AMD EPYC, Intel Xeon).", "melt, quench and vibrations of the glass with PET-MAD, on its energy's gradient, 6 runs (125 atoms): 4,463 to 4,611 s each on 4 vCPUs (AMD EPYC).", "r²SCAN relaxation of the glass in our DFT code, 6 runs (125 atoms): 143 to 1,448 s each on 16 vCPUs (AMD EPYC, Intel Xeon).", "levels of the glass in our DFT code, once with HSE06 and twice with dielectric-dependent PBE0, 6 runs (125 atoms): 157 to 767 s each on 16 vCPUs (AMD EPYC, Intel Xeon)."]}